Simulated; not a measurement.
{"formula": "Y3Pd5Si", "space_group": "Imma", "property": "relaxed structure and formation energy", "method": {"name": "r²SCAN", "program": "dft", "known_error": "On alloys and other crystals with few anions or none in our tests, it missed measured formation enthalpies by 0.05 eV per atom and volumes by 1.5% on average. Its competing phases and elements may have used any of our builds. Put on one zero, their energies agreed within 0.13 meV per atom in nine of ten, but about one magnetic run in fifty ended in another state."}, "notes": ["A learned potential took the relaxation's first steps, and DFT finished it. No distortion of lower symmetry was looked for, except any that an order of spins or orbitals brings, so the crystal may be unstable against one.", "The hull is built from a list of measured and predicted phases of these elements, in the same method. Most of those were relaxed by a learned potential and then loosely by DFT, which in a few left the potential's cell as it was.", "In our tests the cohesive energies of 22 transition metals missed by 0.4 eV per atom on average, and a compound carries its elements' errors in proportion.", "The states at the Fermi level are averaged over about 0.1 eV.", "A label such as Y1 counts that element's sites, in the structure's order.", "The formation energy is relative to hcp Y (ferromagnetic in r²SCAN, unlike the real metal; the moments lower that metal by about 40 meV per Y atom), fcc Pd (ferromagnetic in r²SCAN, unlike the real metal; the moments lower that metal by about 10 meV per Pd atom) and diamond Si.", "Our list of phases has no other structure of this formula, so none was compared."], "structure": {"cell": {"a": 7.282, "b": 12.581, "c": 7.47}, "sites": [["Y", "4e", 0, 0.25, 0.6419], ["Y", "8h", 0, 0.05, 0.2755], ["Pd", "4c", 0.25, 0.25, 0.25], ["Pd", "16j", 0.2044, 0.1069, 0.9382], ["Si", "4e", 0, 0.25, 0.0357]], "relaxed_in": "r²SCAN", "before_relaxation": {"source": "a guess, made by putting other elements into another crystal's structure, and relaxing or resizing it with learned potentials", "space_group": "Imma", "cell": {"a": 7.196, "b": 12.768, "c": 7.452}, "sites": [["Y", "4e", 0, 0.25, 0.6379], ["Y", "8h", 0, 0.0507, 0.2738], ["Pd", "4c", 0.25, 0.25, 0.25], ["Pd", "16j", 0.2072, 0.1061, 0.9389], ["Si", "4e", 0, 0.25, 0.0331]]}}, "values": {"formation_energy_eV_per_atom": -0.979, "energy_above_hull_meV_per_atom": 0, "cohesive_energy_eV_per_atom": 5.15, "band_gap_eV": 0.0, "states_at_fermi_level_per_eV_per_atom": 0.43, "unenhanced_sommerfeld_coefficient_mJ_per_K2_per_mol_of_atoms": 1.01, "density_g_per_cm3": 8.03, "volume_Å3_per_atom": 19.01, "magnetic_order": "none", "dimensions_of_bonding": 3, "is_polar": false, "nearest_neighbours_Å": {"Pd–Si": 2.42, "Y–Pd": 2.87}, "neighbours": {"Y1": "10 Pd (4 at 2.87, 4 at 3.22 and 2 at 3.45 Å), 1 Si at 2.94 Å and 4 Y (2 at 3.72 and 2 at 3.82 Å)", "Y2": "10 Pd at 2.94 to 3.16 Å, 1 Si at 3.09 Å and 5 Y at 3.58 to 3.82 Å", "Pd1": "2 Si at 2.42 Å (180° apart), 4 Pd at 2.96 Å and 6 Y (4 at 3.11 and 2 at 3.45 Å)", "Pd2": "1 Si at 2.45 Å, 4 Pd at 2.84 to 2.98 Å and 6 Y at 2.87 to 3.22 Å", "Si": "6 Pd (2 at 2.42 and 4 at 2.45 Å) and 3 Y (1 at 2.94 and 2 at 3.09 Å)"}, "lowest_mixture_of_other_formulas": [{"formula": "Y3Pd5", "space_group": "Cmcm", "share_of_atoms": 0.494, "formation_energy_eV_per_atom": -0.93, "structure_is_from": "Alexandria"}, {"formula": "YPdSi", "space_group": "Pmmn", "share_of_atoms": 0.296, "formation_energy_eV_per_atom": -1.052, "structure_is_from": "the Materials Project"}, {"formula": "Y4Pd12Si", "space_group": "Im-3m", "share_of_atoms": 0.21, "formation_energy_eV_per_atom": -0.943, "structure_is_by_analogy": true}], "energy_above_that_mixture_meV_per_atom": -10}, "notes_on_the_results": {"notes": ["The relaxed crystal is itself among the listed phases, one built by analogy with a form of Ce₃Pd₅Si.", "No lower state came from starting with parallel or opposed spins."]}, "run_times": {"relaxation_and_ground_state": ["The learned potential PET-MAD, first guess at the structure, which DFT may not use (18 atoms): 11 s on 4 vCPUs (AMD EPYC).", "r²SCAN single point, 3 runs (18 atoms): from 16 s (5×5×5 k-mesh, light settings) to 21 s (32 k-points, spin-polarised) on 4 vCPUs (AMD EPYC), summing to 55 s.", "r²SCAN single point, 9 runs: from 12 s (18 atoms, 245 k-points) to 36 s (36 atoms, 64 k-points, spin-polarised, light settings) on 16 vCPUs, summing to 2.7 min.", "r²SCAN relaxation, 2 runs (18 atoms): 17 s (5×5×5 k-mesh, 5 steps) and 18 s (245 k-points, 4 steps) on 16 vCPUs (AMD EPYC).", "r²SCAN single point with band energies (18 atoms, 128 k-points, bands at 115 k-points): 22 s on 16 vCPUs (AMD EPYC).", "Together these used 62 vCPU-minutes."]}}